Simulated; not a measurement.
{"material": "amorphous In₇₄Si₂₆ oxide", "family": "amorphous oxide semiconductors", "design": {"base": "In", "second": "Si", "second_percent": 26, "third": null, "third_percent": 0, "fourth": null, "fourth_percent": 0}, "nominal_atomic_percent": {"In": 28.14, "O": 61.98, "Si": 9.89}, "method": "One cell of this glass, which learned potentials quenched from the melt and DFT then relaxed. One cell's values scatter about the glass's. Springs kept the hot anions from pairing. So fast a quench leaves more disorder than a real glass has, and the composition may really crystallise or unmix. VASP then calculated the cells in r²SCAN+rVV10 at one k-point, without spin. A cell counts as relaxed if no force is over 0.15 eV/Å. A learned potential proposes how the ions follow a strain or a field, and directions in which it slides are pinned. That can leave one cell's modulus a fifth too high. The moduli are Voigt's averages, an upper bound. Neighbours are counted within 1.32 times the cation's usual distance to its three nearest anions, and their means are over the cations. The mean bond length averages each kind of bond's median. The formation energy is from the elements' crystals and molecules, whose runs had their own cutoff and k-meshes, with no correction. The electrons' responses are plain r²SCAN's. ε∞ is from our DFT code, by perturbation theory on a 3×3×3 mesh, with the cells as VASP had relaxed them. The ions' part of κ is VASP's, with Born charges from a finite field at one k-point. The spectrum is VASP's, of independent electrons on a 3×3×3 mesh, with the empty bands raised by HSE06's shift. Tauc's line is fitted where α is 30,000 to 200,000 per cm, and no gap is given where it ends well below the cells' lowest transitions. The index is at 633 nm, from our DFT code's ε∞, with that spectrum's dispersion.", "check_against_measurements": {"summary": "Against measurements on dense films and bulk glasses of oxides and oxynitrides, this method's mean error, and its root-mean-square error in a change, were: density 1% low and 5% (45 cases); Young's modulus 18% low and 21% (29 cases); index 1% high and 3% (34 cases); dielectric constant κ 3% low and 37% (76 cases); Tauc gap 13% low and 23% (31 cases, and 1 with no value). Over amorphous materials of all sorts, they were 1% high and 2% for 50 bond lengths, and 1% high and 13% for 53 coordination numbers. No formation energy or thermal conductivity was compared. Those cases had ε∞ from VASP's finite field at one k-point, so the index and κ with our DFT code's ε∞ haven't been compared with measurements.", "properties": {"density": {"bar": "met", "least_change_taken_as_resolved": "12%"}, "Young's modulus": {"bar": "missed, with an error in a change of 21% (23% among films), against a bar of 11% and 64% for predicting no change", "least_change_taken_as_resolved": "26%"}, "refractive index": {"bar": "missed, with an error in a change of 4.1% among films, against a bar of 3.5% and 19% for predicting no change", "least_change_taken_as_resolved": "7%"}, "dielectric constant κ": {"bar": "missed, with an error in a change of 37% (45% among films), against a bar of 15% and 90% for predicting no change", "least_change_taken_as_resolved": "57%"}, "mean bond length": {"bar": "missed, with an error in a change of 2.7% among films, against a bar of 2% and 22% for predicting no change", "least_change_taken_as_resolved": "4%"}, "mean coordination number": {"bar": "missed, with an error in a change of 13% (15% among films), against a bar of 10% and 69% for predicting no change", "least_change_taken_as_resolved": "17%"}}}, "atoms_in_the_cell": {"In": 28, "O": 62, "Si": 10}, "density_g_per_cm3": 5.801, "youngs_modulus_gpa": 86.995, "mean_coordination": 5.316, "mean_bond_length_angstrom": 2.058, "formation_energy_ev_per_atom": -2.143, "static_dielectric_constant": 13.224, "refractive_index": 1.987, "bulk_modulus_gpa": 75.925, "shear_modulus_gpa": 33.229, "electronic_dielectric_constant": 3.797, "hse06_gap_between_levels_at_gamma_ev": 2.957, "failures": [], "structure_from_the_learned_potential": {"cubic_cell_side_angstrom": 10.909, "positions_angstrom": {"In": [[10.879, 8.571, 0.693], [5.432, 4.217, 2.844], [7.505, 10.674, 7.973], [7.868, 6.861, 1.029], [5.226, 5.156, 10.342], [9.855, 1.11, 6.183], [10.357, 5.627, 10.073], [10.481, 8.882, 8.281], [7.886, 6.862, 8.526], [2.759, 9.961, 2.971], [5.163, 5.107, 7.005], [10.417, 1.316, 2.15], [2.7, 7.093, 9.665], [5.801, 8.831, 9.944], [3.0, 7.171, 5.036], [5.683, 8.659, 2.726], [2.403, 10.406, 10.291], [10.762, 5.345, 2.434], [1.453, 4.298, 7.821], [6.955, 6.703, 4.906], [6.056, 2.236, 5.767], [2.642, 6.479, 2.027], [8.356, 3.842, 7.503], [10.159, 1.4, 9.369], [8.024, 3.37, 0.88], [7.908, 10.822, 0.473], [4.886, 1.359, 8.799], [10.476, 6.113, 5.889]], "O": [[0.091, 9.09, 4.056], [6.657, 6.854, 2.788], [3.675, 5.124, 3.551], [4.911, 6.643, 5.621], [0.436, 3.198, 1.572], [8.718, 1.739, 7.872], [4.812, 10.64, 2.783], [9.311, 10.357, 9.186], [2.225, 1.099, 5.726], [8.342, 2.74, 5.473], [9.701, 7.58, 2.258], [3.838, 0.952, 10.775], [9.705, 7.169, 7.592], [6.421, 0.056, 9.78], [9.352, 7.542, 10.398], [3.714, 8.009, 3.07], [6.429, 8.853, 4.805], [8.998, 1.772, 0.16], [9.806, 4.724, 4.225], [0.172, 10.027, 6.553], [7.303, 5.747, 6.767], [0.856, 6.422, 0.768], [3.792, 8.85, 9.832], [0.516, 1.525, 7.631], [0.914, 1.227, 10.759], [7.146, 4.541, 4.079], [1.805, 0.883, 2.993], [9.082, 7.359, 4.813], [2.568, 3.355, 10.784], [6.919, 8.671, 8.193], [1.153, 6.02, 8.862], [2.907, 0.285, 8.274], [9.208, 5.133, 1.046], [2.336, 5.217, 5.94], [4.134, 5.74, 8.653], [10.441, 4.341, 6.954], [6.467, 4.653, 1.083], [6.54, 6.798, 10.215], [6.841, 9.003, 0.944], [10.804, 1.54, 4.405], [1.873, 9.376, 1.22], [1.282, 6.372, 3.588], [2.81, 2.776, 7.757], [6.875, 0.468, 4.209], [1.058, 8.834, 9.684], [5.052, 3.045, 10.098], [0.179, 3.532, 9.796], [2.458, 9.366, 5.0], [1.086, 7.598, 6.106], [6.252, 3.362, 7.538], [8.775, 2.746, 2.811], [4.38, 3.678, 5.603], [8.495, 4.897, 9.291], [1.987, 3.22, 4.262], [4.228, 2.9, 1.769], [3.798, 6.302, 0.414], [9.837, 10.406, 1.32], [8.402, 10.42, 6.052], [6.729, 1.254, 1.627], [8.533, 9.595, 3.53], [5.441, 2.285, 3.787], [5.767, 0.657, 7.066]], "Si": [[3.077, 4.258, 4.839], [7.54, 10.017, 4.745], [8.549, 3.679, 4.13], [1.061, 2.863, 0.099], [3.93, 2.52, 0.287], [5.889, 0.967, 2.958], [1.538, 1.68, 4.372], [2.124, 1.355, 7.351], [0.923, 9.096, 5.47], [9.592, 8.378, 3.656]]}}, "structure_relaxed_by_dft": {"cubic_cell_side_angstrom": 10.871, "positions_angstrom": {"In": [[10.836, 8.536, 0.696], [5.402, 4.271, 2.854], [7.474, 10.632, 7.925], [7.82, 6.809, 1.035], [5.186, 5.146, 10.327], [9.833, 1.106, 6.153], [10.302, 5.583, 10.043], [10.413, 8.809, 8.275], [7.846, 6.809, 8.5], [2.76, 9.953, 2.97], [5.101, 5.045, 7.006], [10.37, 1.32, 2.122], [2.655, 7.057, 9.663], [5.775, 8.805, 9.897], [3.003, 7.184, 5.059], [5.676, 8.649, 2.71], [2.412, 10.363, 10.252], [10.736, 5.294, 2.425], [1.458, 4.255, 7.837], [6.92, 6.679, 4.923], [6.04, 2.206, 5.719], [2.606, 6.548, 2.047], [8.316, 3.807, 7.479], [10.15, 1.386, 9.327], [7.963, 3.348, 0.836], [7.912, 10.761, 0.419], [4.89, 1.412, 8.725], [10.494, 6.066, 5.855]], "O": [[0.065, 9.067, 4.073], [6.609, 6.824, 2.797], [3.632, 5.166, 3.545], [4.888, 6.623, 5.656], [0.465, 3.198, 1.57], [8.689, 1.71, 7.846], [4.801, 10.631, 2.725], [9.266, 10.313, 9.188], [2.236, 1.129, 5.681], [8.307, 2.715, 5.452], [9.666, 7.527, 2.25], [3.844, 0.945, 10.736], [9.647, 7.113, 7.534], [6.393, 0.065, 9.724], [9.309, 7.507, 10.343], [3.714, 8.016, 3.104], [6.385, 8.823, 4.806], [9.001, 1.766, 0.157], [9.793, 4.686, 4.222], [0.158, 10.021, 6.568], [7.246, 5.675, 6.77], [0.865, 6.398, 0.763], [3.772, 8.803, 9.778], [0.542, 1.566, 7.596], [0.938, 1.213, 10.731], [7.131, 4.549, 4.086], [1.821, 0.912, 2.947], [9.043, 7.309, 4.811], [2.596, 3.341, 10.717], [6.909, 8.632, 8.151], [1.116, 6.006, 8.825], [2.909, 0.259, 8.226], [9.179, 5.095, 1.043], [2.304, 5.202, 5.95], [4.047, 5.67, 8.643], [10.406, 4.302, 6.95], [6.452, 4.675, 1.097], [6.501, 6.773, 10.17], [6.831, 8.962, 0.932], [10.765, 1.523, 4.366], [1.892, 9.294, 1.232], [1.236, 6.375, 3.619], [2.866, 2.757, 7.743], [6.858, 0.464, 4.147], [1.047, 8.811, 9.656], [5.096, 3.035, 10.1], [0.204, 3.51, 9.754], [2.442, 9.38, 4.998], [1.097, 7.601, 6.13], [6.189, 3.286, 7.532], [8.736, 2.744, 2.782], [4.354, 3.663, 5.542], [8.431, 4.821, 9.294], [1.941, 3.252, 4.219], [4.211, 2.925, 1.783], [3.779, 6.297, 0.448], [9.822, 10.356, 1.315], [8.381, 10.383, 6.008], [6.724, 1.268, 1.556], [8.469, 9.522, 3.489], [5.484, 2.318, 3.738], [5.734, 0.62, 6.999]], "Si": [[3.039, 4.272, 4.816], [7.503, 9.978, 4.715], [8.52, 3.664, 4.112], [1.091, 2.85, 0.1], [3.948, 2.505, 0.301], [5.887, 0.993, 2.895], [1.534, 1.701, 4.328], [2.147, 1.349, 7.312], [0.914, 9.093, 5.479], [9.549, 8.324, 3.649]]}}, "run_times": ["r²SCAN response to a field in our DFT code, 4 runs (100 atoms): 25 to 32 s each on one H100."]}